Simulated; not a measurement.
{"formula": "Li2O2", "space_group": "C2/m", "property": "lattice thermal conductivity", "of": {"temperature_K": 300}, "method": {"name": "the phonons' Boltzmann equation with three-phonon, four-phonon and isotope scattering, and wave-like tunnelling between branches, on forces from r²SCAN", "program": "The DFT code, phono3py 4.13 and FourPhonon 1.3, with our own scripts for the force constants", "known_error": "In our tests near 300 K, some in PBEsol, crystals that were too anharmonic for this method or had imaginary modes came out at 0.3 to 4 times the measured value."}, "notes": ["Wavevectors q are in the reciprocal axes of the conventional cell.", "The remaining notes are on the crystal's structure and ground state.", "The gap in r²SCAN is typically 20 to 30% too narrow, by our tests."], "caution": "Some of these results are doubtful; see the notes after them.", "structure": {"cell": {"a": 5.631, "b": 3.473, "c": 3.885, "beta": 112.48}, "sites": [["Li", "4i", 0.2167, 0, 0.2509], ["O", "4i", 0.1133, 0, 0.6837]], "relaxed_in": "r²SCAN", "starting_structure": "a calculated one from the Alexandria database"}, "values": {"conductivity_W_per_m_K": null}, "ground_state": {"method": "r²SCAN", "program": "dft", "energy_above_hull_meV_per_atom": 22, "magnetic_order": "none"}, "notes_on_the_results": {"notes": ["The conductivity isn't settled, since in displacements as large as thermal motion's at 300 K the cubic forces are 30.3% of the harmonic ones, and we trust force constants of the lattice at rest only up to 30%. Its phonons' widths are on average 2.8% of their frequencies. The fitted force constants give no imaginary phonon.", "The solution itself came to 12.7 W/(m K), as a mean over directions. That and the figures below may be far off, and count as no values. In our tests, crystals that were too anharmonic mostly came out at 0.4 to 0.9 times their measured conductivities, but CuI at 4 times. The force constants were fitted to the forces in 192 randomly displaced supercells, with Born charges found by perturbation theory with r²SCAN.", "By direction, the solution came to 10.9 W/(m K) along a, 14.7 along b and 13.0 along c, and its principal values are 10.4, 13.0 and 14.7. The lowest lies 2° from the normal to b and c.", "The heat capacity is 3.40 MJ/(m³ K). In displacements as large as classical thermal motion's, the cubic forces are 30% of the harmonic ones. The strongest bonds set that figure, which says little of a loosely held atom. Over all the modes, most of which carry little heat, the phonons' widths are on average 2.8% of their frequencies. Four-phonon collisions make 16% of the scattering of those that carry the heat.", "Half of the heat is carried by phonons below 130 cm⁻¹, and nine tenths below 288, in a spectrum that reaches 879 and whose widest gap runs from 703 to 846. Half is carried by free paths of over 14 nm, in modes that hold 2.7% of the heat capacity. Half is carried by phonons that are faster than 4.2 km/s, and half by those that live longer than 3.1 ps. These medians follow whichever modes still carry the heat, so more scattering can raise them.", "By frequency, in steps of 50 cm⁻¹ from zero, the shares of the heat are 16, 21, 22, 17, 10, 6, 4 and 2%, with 3% above 400. By branch, counted from the lowest at each wavevector, the first 6 carry 38, 25, 25, 6, 2 and 2%, and the other 6 together 3%.", "These are the 8 modes with the largest shares of the heat on this mesh of 3,510 wavevectors, each with its number of equivalent wavevectors, its frequency, speed and lifetime, and their joint share: branch 1 at q = (0, 0, 1/13), ×2, 29 cm⁻¹, 4.0 km/s, 130 ps, 2.0%; branch 3 at q = (1/9, 0, 0), ×2, 50 cm⁻¹, 7.3 km/s, 34 ps, 1.8%; branch 3 at q = (0, 1/15, 0), ×2, 49 cm⁻¹, 7.6 km/s, 27 ps, 1.5%; branch 2 at q = (0, 1/15, 0), ×2, 28 cm⁻¹, 4.3 km/s, 75 ps, 1.4%; branch 3 at q = (1/9, 1/15, 0), ×4, 69 cm⁻¹, 7.2 km/s, 15 ps, 1.3%; branch 1 at q = (1/9, 0, 0), ×2, 25 cm⁻¹, 3.5 km/s, 98 ps, 1.3%; branch 1 at q = (0, 1/15, 1/13), ×4, 43 cm⁻¹, 5.2 km/s, 27 ps, 1.2%; branch 1 at q = (1/9, 1/15, 0), ×4, 33 cm⁻¹, 3.5 km/s, 57 ps, 1.2%. The modes nearest Γ also stand for the longer waves that the mesh misses, so their shares, and those of the lowest frequencies, depend on the mesh. The four-phonon rates are sampled at random, so the lifetime and share of a mode that is scattered mostly that way can be far off.", "It would be 23% higher without four-phonon scattering, 1% higher with one isotope of each element, and 3% lower by relaxation times, which treat every collision as resisting the flow. Tunnelling between modes gives 2% of it, or 0.31 W/(m K), which is left out of the shares of the heat above. Our own correction for the longest sound waves, which phono3py's mesh samples poorly, gives 9% of the conductivity. In grains of 100 nm, whose walls scatter every phonon, it is 9.71 W/(m K), or 76% as much. Of the heat in those grains, tunnelling aside, half is carried below 155 cm⁻¹ and nine tenths below 315, and the lowest three branches carry 83%. With the bulk crystal's tunnelling, the conductivity within such a grain is 8.11 W/(m K) along a, 11.8 along b and 9.80 along c. Tunnelling isn't calculated again for the mean values without four-phonon scattering, with one isotope of each element and in grains, but is held at 0.31 W/(m K).", "By the fitted force constants, the lowest optical mode at Γ is 216 cm⁻¹, moving the atoms mostly along b, with 78% of its kinetic energy on O and 22% on Li; and the lowest mode of the waves that double the cell, at the zone-boundary point q = (1, 0, 0), is 90 cm⁻¹, moving the atoms mostly along b, with 69% of its kinetic energy on O and 31% on Li.", "A separate calculation of its harmonic spectrum, by frozen waves, found no imaginary mode at its own wavevectors.", "The remaining notes are on the crystal's structure and ground state.", "The crystal lies 22 meV per atom above another structure of this formula, one from the Materials Project in space group P6_3/mmc."]}, "run_times": {"this_property": ["Drawing of randomly displaced supercells: 1 s on 4 vCPUs (Intel Xeon).", "r²SCAN single point, 194 runs: from 4 s (16 atoms, 18 k-points) to 12 s (32 atoms, 3×3×3 k-mesh) on 4 vCPUs (AMD EPYC), summing to 21 min.", "r²SCAN single point, 2 runs (32 atoms, 36 k-points): 4 to 7 s each on 16 vCPUs (AMD EPYC).", "r²SCAN DFPT permittivity and Born charges with their ground state (4 atoms, 245 k-points, further k-points of its own for the field's response): 8 s on 4 vCPUs (AMD EPYC).", "phono3py and FourPhonon, phonon Boltzmann transport with three-phonon scattering and randomly sampled four-phonon processes, after a fit of force constants to given forces (4 atoms, 3,510 three-phonon q-points): 9.0 min on 16 vCPUs (AMD EPYC).", "Together these used 3.9 vCPU-hours."]}}